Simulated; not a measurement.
{"formula": "CrNiPt2", "space_group": "I4/mmm", "property": "electric field gradients and quadrupole couplings", "method": {"name": "r²SCAN", "program": "our DFT code", "known_error": "These runs use our DFT code's usual PAW data, as the ground state did."}, "notes": ["The gradients are for atoms at rest. Vzz is the tensor's principal value of largest size. A coupling is the size of eQVzz/h, for the isotope's tabulated quadrupole moment Q (Stone, IAEA, INDC(NDS)-0833, 2021).", "Spin–orbit coupling is left out, which can move the gradients at and beside Pt. In our tests it moved some heavy elements' by next to nothing, and Bi's in Bi₂Se₃ by over half.", "We haven't compared a gradient at Pt with measurement, so the known error doesn't cover it.", "The gradients are those of the magnetic state, whose order, uneven filling of the orbitals or slight distortion can give a site a gradient or an asymmetry that the structure's symmetry forbids. Where it makes a site's atoms differ, the largest is given. An NQR line leaves out the hyperfine field of that order, which would split it.", "The remaining notes are on the crystal's structure and ground state.", "r²SCAN puts the magnetic metals Cr, Fe and Co too low in energy beside many of their compounds, so one that has been made can seem unstable, most of all where that element is among its competing phases.", "r²SCAN can give a metal moments that are too large, or that the real one lacks, and can choose the wrong order."], "caution": "Some of these results are doubtful; see the notes after them.", "structure": {"cell": {"a": 3.848, "c": 7.393}, "sites": [["Cr", "2a", 0, 0, 0], ["Ni", "2b", 0, 0, 0.5], ["Pt", "4d", 0, 0.5, 0.25]], "relaxed_in": "r²SCAN", "starting_structure": "a calculated one from the Alexandria database"}, "values": {"sites": {"Cr": {"Vzz_1e21_V_per_m2": 1.56, "asymmetry": 0.03, "isotope": "53Cr", "quadrupole_coupling_size_MHz": 5.67, "highest_NQR_line_MHz": 2.83}, "Ni": {"Vzz_1e21_V_per_m2": 0.88, "asymmetry": 0.17, "isotope": "61Ni", "quadrupole_coupling_size_MHz": 3.44, "highest_NQR_line_MHz": 1.73}, "Pt": {"Vzz_1e21_V_per_m2": 7.75, "asymmetry": 0.23, "Vzz_axis": "along c"}}}, "ground_state": {"method": "r²SCAN", "program": "our DFT code", "energy_above_hull_meV_per_atom": 15, "magnetic_order": "antiferromagnetic"}, "notes_on_the_results": {"notes": ["By Löwdin's projections in our DFT code, Pt's d orbitals hold 8.98 electrons, and dxy + dx²−y² − (dxz + dyz)/2 − dz² is −0.08, with z along the axis of Vzz. These counts move charge from anions to cations, so they compare only between sites with like neighbours, and to about 0.03 electron. A positive imbalance makes Vzz more positive, but uneven p orbitals, which aren't counted, often outweigh it.", "The gradient at Pt is what is left of large parts that cancel.", "The gradient at Ni is less sure than the known error says. In our repeats of gradients over 0.3 × 10²¹ V/m² that passed our other checks, our DFT code's and VASP's sizes differed by over a quarter at 17 of 48 sites of Ni, against 4% of the sites of most other elements.", "At Cr and Ni, a coarser mesh of k-points may change the gradient by up to a quarter, or by 0.04 × 10²¹ V/m² where it is small."]}, "run_times": {"this_property": ["Our DFT code, r²SCAN single point with electric field gradients (8 atoms, 3,600 k-points, spin-polarised): 88 s on 16 vCPUs (Intel Xeon).", "Our DFT code, r²SCAN single point with electric field gradients on a coarser k-mesh as a check (8 atoms, 1,764 k-points, spin-polarised): 33 s on 16 vCPUs (Intel Xeon).", "Our DFT code, r²SCAN single point (8 atoms, 1,944 k-points, spin-polarised): 48 s on 16 vCPUs (AMD EPYC).", "Together these used 45 vCPU-minutes."]}}